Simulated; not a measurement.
{"formula": "RaCaBr4", "space_group": "P2/c", "property": "refractive index and optical absorption", "method": {"name": "r²SCAN+rVV10 by independent particles, moved to HSE06's gap, without excitons, local fields, phonons or spin–orbit coupling", "program": "dft", "known_error": "In our tests on 54 crystals with direct gaps over 1.2 eV, it missed the refractive index measured below the gap by 3% on average, while Abbe numbers were about a quarter too high, and absorption near the edge was often only half the measured."}, "notes": ["The onsets rest on HSE06's gap, which is too narrow in such halides, and leave out excitons, which lower a real edge and so take back part of that error. In our tests on five, that gap lay from 1.5 eV under the measured edge of absorption to 0.3 above it.", "The remaining notes are on the crystal's structure and ground state.", "Nearly all the compounds of Ra from which the hull is built are copies of like elements' compounds, so a missing competing phase is likelier than usual.", "The gap of a halide in r²SCAN+rVV10 is typically 25 to 35% too narrow, by our tests.", "With spin–orbit coupling a gap in r²SCAN+rVV10 is usually too narrow, so it needn't be nearer the real one than the gap without."], "caution": "Some of these results are doubtful; see the notes after them.", "structure": {"cell": {"a": 7.437, "b": 7.703, "c": 7.717, "beta": 100.35}, "sites": [["Ra", "2e", 0, 0.2321, 0.25], ["Ca", "2f", 0.5, 0.6678, 0.25], ["Br", "4g", 0.2595, 0.4399, 0.9917], ["Br", "4g", 0.2582, 0.0677, 0.6027]], "relaxed_in": "r²SCAN+rVV10", "starting_structure": "a guess, made by putting other elements into another crystal's structure, with its cell estimated from like compounds, by learned potentials and a fit to DFT's volumes"}, "values": {"refractive_index_at_long_wavelengths": 1.78, "electronic_permittivity": 3.16, "refractive_index_at_589_nm": 1.81, "refractive_index_at_589_nm_by_polarisation": {"at 32° from c": 1.8, "along b": 1.81, "at 42° from a": 1.82}, "birefringence_at_long_wavelengths": 0.017, "birefringence_at_589_nm": 0.019, "abbe_number": 35, "onset_of_direct_absorption_at_1_per_μm_eV": 5.61, "onset_above_band_gap_eV": 0.11, "onset_of_direct_absorption_at_10_per_μm_eV": 6.35, "direct_absorption_at_589_nm_per_μm": 0, "efficiency_of_an_ideal_solar_cell_0.5_μm_thick_by_direct_absorption_percent": 0.0}, "ground_state": {"method": "r²SCAN+rVV10", "program": "dft", "energy_above_hull_meV_per_atom": 31, "magnetic_order": "none"}, "notes_on_the_results": {"notes": ["Every transition is moved up by 0.60 eV, which makes the least direct gap 5.49 eV, as in HSE06. That is also its band gap.", "The transition across r²SCAN+rVV10's least direct gap, at Γ, is allowed: its Kane energy 2|p|²/m is 1.65 eV, as a mean over polarisations. Another strong transition lies only 0.05 eV higher, and isn't counted.", "Some polarisation reaches 1 per μm at 5.53 eV, and at 5.71 eV all of them do, a spread of 0.19 eV. The first polarisation lies at 27° from c and the last along b, 90° apart.", "Up to 12 eV, the mean ε₂, smoothed by 0.1 eV, has a peak of 5.5 at 8.5 eV.", "Spin–orbit coupling, which is left out, narrows the least direct gap by 0.14 eV, and may move the onsets by as much."]}, "run_times": {"this_property": ["HSE06 single point with band energies (12 atoms, 12 k-points, bands at 7 k-points): 13 s on 16 vCPUs (Intel Xeon).", "r²SCAN+rVV10 single point with independent-particle optics, 2 runs (12 atoms, 36 k-points): 77 s (1 k-point for the optics, 60 empty bands) and 15 min (94 empty bands, k·p interpolation between the k-points) on 4 vCPUs (Intel Xeon).", "Together these used 67 vCPU-minutes."]}}